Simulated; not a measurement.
{"formula": "LaAsSe", "space_group": "P2_1/m", "property": "Bader charges", "method": {"name": "r²SCAN+rVV10, with Bader's analysis of the density", "program": "our DFT code", "known_error": "In our tests on over 100 crystals, our DFT code's and VASP's mean charges of an element differed by 0.01 e in the median, and by about 0.3 e at most, in perchlorates, where our DFT code's match a calculation with all the electrons."}, "notes": ["A Bader charge is not an oxidation state: in a salt it's usually smaller, and in an alloy it also counts how the atoms share the space.", "Our own script averages the atoms' charges, and gives any maximum of the density on a bond between two like atoms of a non-metal or metalloid to those atoms.", "Electrons between the atoms, as in an electride, count as an atom's unless the density has a maximum there."], "caution": "The crystal's structure or ground state is in some doubt; see the notes after the results.", "structure": {"cell": {"a": 4.176, "b": 4.039, "c": 9.06, "beta": 91.11}, "sites": [["La", "2e", 0.2377, 0.25, 0.2826], ["As", "2e", 0.6913, 0.25, 0.0063], ["Se", "2e", 0.2553, 0.25, 0.6283]], "relaxed_in": "r²SCAN+rVV10", "starting_structure": "a calculated one, made by putting other elements into a structure from the Materials Project or the Crystallography Open Database and relaxing it with the learned potential PET-OMat"}, "values": {"mean_charges_e": {"La": 1.75, "As": -0.54, "Se": -1.21}, "mean_basin_volumes_Å3": {"La": 20.9, "As": 25.6, "Se": 29.9}}, "ground_state": {"method": "r²SCAN+rVV10", "program": "our DFT code", "energy_above_hull_meV_per_atom": 13, "magnetic_order": "none"}, "notes_on_the_results": {"notes": ["The remaining notes are on the crystal's structure and ground state.", "The crystal lies 13 meV per atom above another structure of this formula, one built by analogy with a form of CeAsSe, in space group Pnma."]}, "run_times": {"this_property": ["Our DFT code, r²SCAN+rVV10 single point with Bader charges (6 atoms, 252 k-points): 22 s on 4 vCPUs (AMD EPYC)."]}}